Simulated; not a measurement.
{"formula": "Cu2Cd3P10", "space_group": "R3m", "property": "refractive index and optical absorption", "method": {"name": "r²SCAN by independent particles, moved to HSE06's gap, without excitons, local fields, phonons or spin–orbit coupling", "program": "dft", "known_error": "In our tests on 54 crystals with direct gaps over 1.2 eV, it missed the refractive index measured below the gap by 3% on average, while Abbe numbers were about a quarter too high, and absorption near the edge was often only half the measured."}, "notes": ["The onsets share the error of HSE06's gap. In our tests on 80 compounds of Cu or Ag, HSE06 missed the measured gap by 0.35 eV on average, and was usually too narrow.", "Coordinates of k are in the reciprocal axes of the conventional cell.", "The remaining notes are on the crystal's structure and ground state.", "The gap in r²SCAN is typically 20 to 30% too narrow, by our tests."], "caution": "Some of these results are doubtful; see the notes after them.", "values": {"refractive_index_at_long_wavelengths": 3.36, "electronic_permittivity": 11.3, "refractive_index_at_589_nm": 4.07, "refractive_index_at_589_nm_by_polarisation": {"across c": 4.07, "along c": 4.1}, "birefringence_at_long_wavelengths": 0.02, "birefringence_at_589_nm": 0.032, "abbe_number": null, "onset_of_direct_absorption_at_1_per_μm_eV": 1.69, "onset_above_band_gap_eV": 0.19, "onset_of_direct_absorption_at_10_per_μm_eV": 2.09, "direct_absorption_at_589_nm_per_μm": 11, "efficiency_of_an_ideal_solar_cell_0.5_μm_thick_by_direct_absorption_percent": 24.7}, "structure": {"cell": {"a": 7.436, "c": 18.166}, "sites": [["Cu", "3a", 0, 0, 0], ["Cu", "3a", 0, 0, 0.3834], ["Cd", "9b", 0.1265, 0.8735, 0.8541], ["P", "3a", 0, 0, 0.5119], ["P", "9b", 0.1663, 0.8337, 0.7111], ["P", "9b", 0.1713, 0.8287, 0.342], ["P", "9b", 0.1744, 0.8256, 0.2215]], "relaxed_in": "r²SCAN", "starting_structure": "a calculated one from the Materials Project"}, "ground_state": {"method": "r²SCAN", "program": "dft", "energy_above_hull_meV_per_atom": 1, "magnetic_order": "none"}, "notes_on_the_results": {"notes": ["Every transition is moved up by 0.37 eV, which makes the least direct gap 1.66 eV, as in HSE06. The band gap in HSE06 is 1.49 eV, and without phonons nothing is absorbed between the two.", "The transition across r²SCAN's least direct gap, at the zone-boundary point k = (0, 0.5, 1), is allowed: its Kane energy 2|p|²/m is 1.30 eV, as a mean over polarisations (0.86 across c and 2.2 along c).", "The polarisations' onsets lie close together: their spread, from where one reaches 1 per μm to where all do, is 0.04 eV.", "Up to 9 eV, the mean ε₂, smoothed by 0.1 eV, has a peak of 18 at 4.3 eV.", "Light of 589 nm lies above the direct gap, so the index there is the real part of a complex one, which we haven't tested and which can change fast with the wavelength. The mean index rises by 0.1396 from 656 to 486 nm, for an Abbe number of 21.9, which doesn't count, since the crystal absorbs at or near those wavelengths.", "Sunlight (AM1.5G) offers 29.2 mA/cm² above the band gap of 1.49 eV, of which a film 500 nm thick on a mirror, with no reflection at its front, absorbs 22.6 by direct transitions. With only the radiative loss of a perfect absorber with that gap, a film's efficiency would be 24.7%."]}, "run_times": {"this_property": ["HSE06 single point with band energies (15 atoms, 4×4×4 k-mesh, bands at 2 k-points): 48 s on 16 vCPUs (AMD EPYC).", "r²SCAN single point with independent-particle optics (15 atoms, 4×4×4 k-mesh, 131 bands, k·p interpolation between the k-points): 47 s on 4 vCPUs (AMD EPYC).", "r²SCAN single point with independent-particle optics (15 atoms, 4×4×4 k-mesh, 1 k-point for the optics, 22 empty bands): 24 s on 4 vCPUs (AMD EPYC).", "Together these used 18 vCPU-minutes."]}}